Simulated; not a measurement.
{"formula": "Y3Cu4Ga4", "space_group": "Immm", "property": "electric field gradients and quadrupole couplings", "method": {"name": "r²SCAN", "program": "dft", "known_error": "In our tests on 74 crystals, 83 quadrupole couplings of various elements lay typically 10% from the measured ones, and within 25% four times in five, though small ones can be far off."}, "notes": ["The gradients are for atoms at rest. Vzz is the tensor's principal value of largest size. A coupling is the size of eQVzz/h, for the isotope's tabulated quadrupole moment Q (Stone, IAEA, INDC(NDS)-0833, 2021). A site's number counts its element's sites in the structure's order."], "caution": "Some of these results are doubtful; see the notes after them.", "values": {"sites": {"Y1": {"Vzz_1e21_V_per_m2": -4.86, "asymmetry": 0.09}, "Y2": {"Vzz_1e21_V_per_m2": 5.01, "asymmetry": 0.31}, "Cu": {"Vzz_1e21_V_per_m2": -2.54, "asymmetry": 0.0, "Vzz_axis": "at 27° to its shortest bond (to Cu)", "isotope": "63Cu", "quadrupole_coupling_size_MHz": 13.5, "highest_NQR_line_MHz": 6.77}, "Ga1": {"Vzz_1e21_V_per_m2": -1.97, "asymmetry": 0.86, "isotope": "69Ga", "quadrupole_coupling_size_MHz": 8.13, "highest_NQR_line_MHz": 4.53}, "Ga2": {"Vzz_1e21_V_per_m2": -5.38, "asymmetry": 0.17, "isotope": "69Ga", "quadrupole_coupling_size_MHz": 22.2, "highest_NQR_line_MHz": 11.2}}}, "structure": {"cell": {"a": 4.236, "b": 6.718, "c": 13.851}, "sites": [["Y", "2a", 0, 0, 0], ["Y", "4j", 0.5, 0, 0.37], ["Cu", "8l", 0, 0.3156, 0.3305], ["Ga", "4h", 0, 0.1865, 0.5], ["Ga", "4i", 0, 0, 0.2187]], "relaxed_in": "r²SCAN", "starting_structure": "a calculated one from the Alexandria database"}, "ground_state": {"method": "r²SCAN", "program": "dft", "energy_above_hull_meV_per_atom": 42, "magnetic_order": "none"}, "notes_on_the_results": {"notes": ["Among the atoms of Cu, Vzz lies along 2 different directions.", "By Löwdin's projections, Cu's d orbitals hold 9.69 electrons, and dxy + dx²−y² − (dxz + dyz)/2 − dz² is +0.02, with z along the axis of Vzz. These counts move charge from anions to cations, so they compare only between sites with like neighbours, and to about 0.03 electron. A positive imbalance makes Vzz more positive, but uneven p orbitals, which aren't counted, often outweigh it.", "At Y1, Y2, Ga1 and Ga2, a coarser mesh of k-points may change the gradient by up to a quarter, or by 0.04 × 10²¹ V/m² where it is small.", "Where the asymmetry is near 1, Vzz's sign and axis say little."]}, "run_times": {"this_property": ["r²SCAN single point with electric field gradients (11 atoms, 1,024 k-points): 20 s on 16 vCPUs (AMD EPYC).", "r²SCAN single point with electric field gradients (11 atoms, 480 k-points): 41 s on 4 vCPUs (AMD EPYC).", "r²SCAN single point (11 atoms, 480 k-points): 58 s on 4 vCPUs (AMD EPYC).", "Together these used 12 vCPU-minutes."]}}